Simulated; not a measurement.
{"material": "Zn0.67Mg0.33O with Y on 12.5% of the cation sites and compensating vacancies on 6.25% of the cation sites, stress-free", "series": ["Zn0.67Mg0.33O with 6 X on cation sites and 3 cation vacancies, in a cell of 48 formula units, stress-free: the element X changes", "Zn0.67Mg0.33O with 2n Y on cation sites and n cation vacancies, in a cell of 48 formula units, stress-free: the number n changes"], "method": "Plane-wave PAW DFT in our DFT code, with static nuclei, in a neutral periodic cell of 48 formula units, Zn23Mg16Y6O48. Structures were searched with the learned potential PET-MAD, which also proposed the steps, and relaxed on r²SCAN+rVV10's forces at the k-point (¼, ¼, ¼). Values in r²SCAN, PBEsol and LDA are each relaxed again in that functional, on its own lattice, and HSE06's are single points on the r²SCAN+rVV10 structures. Energies, gaps and charges are taken on four k-points that include Γ, after a search for lower electronic states, which also tries spin in the main method, and in the others if the gap is narrow. A gap is between the last filled and the first empty level there, a defect's included. The smooth cutoff is centred at 570 eV, or 510 eV in HSE06. The cell's size and c/a are free, and it keeps its hexagonal or cubic shape. The cations are in one fixed quasi-random arrangement. Coordinations are Hoppe's effective ones, with their weighted bond lengths. PET-MAD tried each compensating vacancy or guest anion on each site in turn, separately in each stress-free phase. The layered structure is the wurtzite's own cell, relaxed with each column's mean buckling held at zero, so it needn't be a minimum. Rock salt and zinc blende have a quasi-random arrangement of their own. Two cells' levels are lined up by the mean electrostatic potential at their O atoms. There is no vibrational, surface or interface energy.", "known_errors": ["The checks against measurements give mean differences, for r²SCAN+rVV10 unless another method is named. Our marks were set beforehand. A value's is in brackets, and changes between compositions or stresses have to be within 50% of their size, with 80% going the right way.", "The lattice constant a, against AlScN and GaScN films: 0.8% off on 13 values (mark 1%); the changes are 31% off; 9 of 9 go the right way. This met our marks.", "The ratio c/a, against AlScN, AlBN, GaScN and ZnMgO films: 0.9% off on 20 values (mark 1.5%); the changes are 33% off; 12 of 12 go the right way. This met our marks.", "The HSE06 gap, against AlScN, AlBN, AlYN and ZnMgO films: 12% off on 13 values (mark 10%); the changes are 39% off; 7 of 8 go the right way. This missed our marks.", "The dopant's share past which rock salt is lower than wurtzite, against where it first appears in films: 33% off on 4 values (mark 25%). This missed our marks. It's 49% against 35 to 40% in AlScN, 37% against 58% in ZnMgO, and 19% against 30% in AlCrN.", "Other dopants weren't checked, nor the effects of vacancies or strain.", "VASP's r²SCAN+rVV10 differs by 1% on 7 energies (of 339 meV per formula unit on average).", "In undoped crystals, on 33 energies (of 350 meV per formula unit on average), the differences from the RPA are 3% for r²SCAN+rVV10, 5% for r²SCAN, 9% for PBEsol, 6% for LDA and 4% for HSE06.", "A doped cell's stress-free phases are searched twice, the second time harder. So a lower form may remain.", "Another quasi-random arrangement of the dopants changed 36 energies between phases by 5% on average, and 27 meV per formula unit at most."], "energy_over_the_wurtzite_phase_meV_per_formula_unit": {"layered hexagonal (held flat)": {"r²SCAN+rVV10": 14.6, "r²SCAN": 19.7, "PBEsol": 17.2, "LDA": 15.9, "HSE06": 21.1, "methods_agree_on_the_sign": "yes"}, "rock salt": {"r²SCAN+rVV10": -63.2, "r²SCAN": -24.1, "PBEsol": -25.0, "LDA": -45.8, "HSE06": 10.4, "methods_agree_on_the_sign": "no"}, "zinc blende": {"r²SCAN+rVV10": 32.3, "r²SCAN": 32.4, "PBEsol": 31.0, "LDA": 30.3, "HSE06": 34.5, "methods_agree_on_the_sign": "yes"}}, "lowest_of_these": {"r²SCAN+rVV10": "rock salt", "r²SCAN": "rock salt", "PBEsol": "rock salt", "LDA": "rock salt", "HSE06": "wurtzite"}, "changes": {"from": "ZnO with Mg on 33.3% of the cation sites, stress-free", "the layered hexagonal (held flat) phase's energy over the wurtzite phase's, in meV per formula unit": {"r²SCAN+rVV10": -27.6, "r²SCAN": -34.0, "PBEsol": -38.1, "LDA": -34.0, "HSE06": -46.3, "methods_agree_on_the_sign": "yes"}, "the rock salt phase's energy over the wurtzite phase's, in meV per formula unit": {"r²SCAN+rVV10": -78.7, "r²SCAN": -89.1, "PBEsol": -97.9, "LDA": -96.6, "HSE06": -106.2, "methods_agree_on_the_sign": "yes"}, "the zinc blende phase's energy over the wurtzite phase's, in meV per formula unit": {"r²SCAN+rVV10": 3.9, "r²SCAN": 3.6, "PBEsol": 6.4, "LDA": 6.5, "HSE06": 0.9, "methods_agree_on_the_sign": "too close to tell"}, "the wurtzite phase's gap, in eV": {"r²SCAN+rVV10": 0.27, "r²SCAN": 0.21, "PBEsol": 0.23, "LDA": 0.29, "HSE06": 0.1, "methods_agree_on_the_sign": "yes"}, "the wurtzite phase's last filled and first empty levels, in eV": {"HSE06": [-0.03, 0.08]}}, "phases": {"wurtzite": {"search": "PET-MAD relaxed 248 starts, of which 196 kept this phase, and r²SCAN+rVV10 refined 12.", "r²SCAN+rVV10": {"a_A": 3.336, "c_A": 4.99, "c_over_a": 1.496, "mean_u": 0.4163, "least_and_most_buckling_of_a_column_A": [0.04, 0.54], "volume_per_cation_site_A3": 24.04, "by_element": {"Zn": {"coordination": 4.0, "bond_A": 1.97, "bader_charge_e": 1.27}, "Mg": {"coordination": 4.3, "bond_A": 1.994, "bader_charge_e": 1.74}, "Y": {"coordination": 4.4, "bond_A": 2.194, "bader_charge_e": 2.18}, "O": {"coordination": 3.8, "bond_A": 2.001, "bader_charge_e": -1.46}}}, "r²SCAN": {"a_A": 3.346, "c_A": 5.012}, "PBEsol": {"a_A": 3.344, "c_A": 5.008}, "LDA": {"a_A": 3.302, "c_A": 4.947}, "gap_eV": {"r²SCAN+rVV10": 2.3, "r²SCAN": 2.28, "PBEsol": 1.71, "LDA": 1.88, "HSE06": 3.44}, "lowest_sites_found": [{"what": "cation vacancy", "bonded_sites": ["O", "O", "O", "O"], "nearest_dopant_A": 3.2, "nearest_vacancy_A": 4.6}, {"what": "cation vacancy", "bonded_sites": ["O", "O", "O", "O"], "nearest_dopant_A": 3.2, "nearest_vacancy_A": 4.6}, {"what": "cation vacancy", "bonded_sites": ["O", "O", "O", "O"], "nearest_dopant_A": 3.2, "nearest_vacancy_A": 4.6}]}, "layered hexagonal (held flat)": {"r²SCAN+rVV10": {"a_A": 3.506, "c_A": 4.414, "c_over_a": 1.259, "mean_u": 0.5, "least_and_most_buckling_of_a_column_A": [0.0, 0.0], "volume_per_cation_site_A3": 23.49, "by_element": {"Zn": {"coordination": 4.4, "bond_A": 2.035, "bader_charge_e": 1.29}, "Mg": {"coordination": 4.6, "bond_A": 2.032, "bader_charge_e": 1.74}, "Y": {"coordination": 4.8, "bond_A": 2.179, "bader_charge_e": 2.15}, "O": {"coordination": 4.3, "bond_A": 2.052, "bader_charge_e": -1.47}}}, "r²SCAN": {"a_A": 3.515, "c_A": 4.429}, "PBEsol": {"a_A": 3.511, "c_A": 4.431}, "LDA": {"a_A": 3.472, "c_A": 4.371}, "gap_eV": {"r²SCAN+rVV10": 1.77, "r²SCAN": 1.82, "PBEsol": 1.3, "LDA": 1.37, "HSE06": 2.94}, "last_filled_and_first_empty_levels'_shifts_from_the_wurtzite_phase_eV": {"HSE06": [0.54, 0.04]}}, "rock salt": {"search": "PET-MAD relaxed 211 starts, of which 211 kept this phase, and r²SCAN+rVV10 refined 5.", "r²SCAN+rVV10": {"a_A": 4.326, "volume_per_cation_site_A3": 20.24, "by_element": {"Zn": {"coordination": 5.5, "bond_A": 2.119, "bader_charge_e": 1.31}, "Mg": {"coordination": 5.8, "bond_A": 2.115, "bader_charge_e": 1.75}, "Y": {"coordination": 5.5, "bond_A": 2.209, "bader_charge_e": 2.17}, "O": {"coordination": 5.3, "bond_A": 2.129, "bader_charge_e": -1.48}}}, "r²SCAN": {"a_A": 4.339}, "PBEsol": {"a_A": 4.336}, "LDA": {"a_A": 4.285}, "gap_eV": {"r²SCAN+rVV10": 2.62, "r²SCAN": 2.64, "PBEsol": 1.95, "LDA": 2.13, "HSE06": 3.76}, "last_filled_and_first_empty_levels'_shifts_from_the_wurtzite_phase_eV": {"HSE06": [0.35, 0.67]}, "lowest_sites_found": [{"what": "cation vacancy", "bonded_sites": ["O", "O", "O", "O", "O", "O"], "nearest_dopant_A": 3.1, "nearest_vacancy_A": 3.1}, {"what": "cation vacancy", "bonded_sites": ["O", "O", "O", "O", "O", "O"], "nearest_dopant_A": 3.1, "nearest_vacancy_A": 3.1}, {"what": "cation vacancy", "bonded_sites": ["O", "O", "O", "O", "O", "O"], "nearest_dopant_A": 3.1, "nearest_vacancy_A": 3.1}]}, "zinc blende": {"search": "PET-MAD relaxed 239 starts, of which 206 kept this phase, and r²SCAN+rVV10 refined 7.", "r²SCAN+rVV10": {"a_A": 4.582, "volume_per_cation_site_A3": 24.05, "by_element": {"Zn": {"coordination": 4.0, "bond_A": 1.973, "bader_charge_e": 1.25}, "Mg": {"coordination": 4.0, "bond_A": 1.959, "bader_charge_e": 1.73}, "Y": {"coordination": 4.5, "bond_A": 2.207, "bader_charge_e": 2.18}, "O": {"coordination": 3.6, "bond_A": 1.985, "bader_charge_e": -1.45}}}, "r²SCAN": {"a_A": 4.597}, "PBEsol": {"a_A": 4.593}, "LDA": {"a_A": 4.536}, "gap_eV": {"r²SCAN+rVV10": 2.18, "r²SCAN": 2.19, "PBEsol": 1.63, "LDA": 1.74, "HSE06": 3.36}, "last_filled_and_first_empty_levels'_shifts_from_the_wurtzite_phase_eV": {"HSE06": [0.01, -0.07]}, "lowest_sites_found": [{"what": "cation vacancy", "bonded_sites": ["O", "O", "O", "O"], "nearest_dopant_A": 3.2, "nearest_vacancy_A": 3.2}, {"what": "cation vacancy", "bonded_sites": ["O", "O", "O", "O"], "nearest_dopant_A": 3.2, "nearest_vacancy_A": 3.2}, {"what": "cation vacancy", "bonded_sites": ["O", "O", "O", "O"], "nearest_dopant_A": 3.2, "nearest_vacancy_A": 3.2}]}}, "r²SCAN+rVV10_structure_of_the_wurtzite_phase": {"cell_A": [[10.007, 0.0, 0.0], [0.0, 11.555, 0.0], [0.0, 0.0, 9.98]], "fractional_positions": {"Zn": "0.0030 0.9942 0.0119; 0.1646 0.2330 0.0319; 0.9841 0.1570 0.2495; 0.9934 0.9911 0.5042; 0.0143 0.1658 0.7670; 0.1698 0.9198 0.2583; 0.0252 0.6766 0.7835; 0.1729 0.9185 0.7572; 0.3400 0.1607 0.2542; 0.4955 0.4181 0.2547; 0.5012 0.2394 0.4954; 0.4888 0.7546 0.9941; 0.5008 0.9172 0.2475; 0.4916 0.7487 0.4881; 0.5086 0.9116 0.7513; 0.8318 0.2507 0.0003; 0.6593 0.1686 0.2413; 0.6575 0.0014 0.5065; 0.8177 0.2358 0.4994; 0.6699 0.1678 0.7558; 0.8206 0.9196 0.2559; 0.6582 0.5002 0.4952; 0.8454 0.9334 0.7670", "Mg": "0.1637 0.4180 0.2311; 0.9950 0.4952 0.9971; 0.1804 0.7501 0.0015; 0.1555 0.7544 0.5141; 0.3323 0.9979 0.0015; 0.4877 0.2516 0.9954; 0.3361 0.9895 0.5059; 0.3381 0.1601 0.7538; 0.5061 0.4106 0.6941; 0.3360 0.6715 0.2542; 0.3224 0.5085 0.4710; 0.3586 0.6772 0.7340; 0.6632 0.0056 0.0004; 0.8233 0.4104 0.2655; 0.8290 0.7598 0.9781; 0.6541 0.6642 0.2124", "Y": "0.1574 0.2536 0.4887; 0.2450 0.4315 0.8314; 0.9913 0.6701 0.2491; 0.8748 0.4240 0.6989; 0.6438 0.4995 0.9499; 0.7924 0.7462 0.5518", "O": "0.9961 0.9920 0.2107; 0.1619 0.2361 0.2363; 0.9775 0.1535 0.4493; 0.1580 0.4227 0.4369; 0.0112 0.0055 0.7032; 0.1772 0.2600 0.7155; 0.9992 0.1622 0.9634; 0.1584 0.3999 0.0253; 0.9788 0.4914 0.1992; 0.1777 0.7574 0.2002; 0.9786 0.6944 0.4668; 0.1642 0.9194 0.4567; 0.0469 0.5102 0.7865; 0.1788 0.7556 0.7081; 0.0033 0.6721 0.9925; 0.1670 0.9168 0.9556; 0.3326 0.0000 0.1990; 0.4931 0.2532 0.1945; 0.3397 0.1536 0.4550; 0.4976 0.4072 0.4683; 0.3387 0.9980 0.7029; 0.5030 0.2379 0.6936; 0.3263 0.1626 0.9520; 0.4663 0.3987 0.8996; 0.3350 0.5051 0.2542; 0.4901 0.7565 0.1971; 0.3192 0.6811 0.4516; 0.5010 0.9169 0.4454; 0.3531 0.5152 0.6711; 0.5230 0.7594 0.6795; 0.3355 0.6686 0.9303; 0.4996 0.9228 0.9492; 0.6615 0.0046 0.1968; 0.8281 0.2487 0.2000; 0.6596 0.1589 0.4399; 0.8181 0.4042 0.4680; 0.6754 0.0020 0.7055; 0.8450 0.2365 0.7004; 0.6602 0.1730 0.9538; 0.8354 0.4091 0.9284; 0.6610 0.4866 0.1838; 0.8161 0.7615 0.1940; 0.6492 0.6538 0.4219; 0.8216 0.9167 0.4594; 0.6766 0.4954 0.7067; 0.8589 0.7608 0.7585; 0.6607 0.6760 0.9928; 0.8316 0.9308 0.9613"}}, "run_times": ["one phase's search with PET-MAD, and its r²SCAN+rVV10 relaxations in our DFT code, 6 runs (93 atoms): 505 to 2,269 s each on 8 vCPUs (AMD EPYC, AMD EPYC 9755, Intel Xeon).", "one route's r²SCAN+rVV10 relaxations and elastic bands in our DFT code, with starts and steps from PET-MAD (93 atoms): 431 s on 8 vCPUs (AMD EPYC 9755).", "r²SCAN+rVV10 single points in our DFT code, with a search for lower electronic states and Bader charges (93 atoms): 548 s on 8 vCPUs (AMD EPYC 9755).", "the phases, bands and saddle relaxed again in r²SCAN, in our DFT code, with steps from PET-MAD (93 atoms): 181 s on 8 vCPUs (AMD EPYC 9755).", "r²SCAN single points in our DFT code, with a search for lower electronic states (93 atoms): 232 s on 8 vCPUs (AMD EPYC 9755).", "the phases, bands and saddle relaxed again in PBEsol, in our DFT code, with steps from PET-MAD (93 atoms): 135 s on 8 vCPUs (AMD EPYC 9755).", "PBEsol single points in our DFT code, with a search for lower electronic states (93 atoms): 65 s on 8 vCPUs (AMD EPYC 9755).", "the phases, bands and saddle relaxed again in LDA, in our DFT code, with steps from PET-MAD (93 atoms): 131 s on 8 vCPUs (AMD EPYC 9755).", "LDA single points in our DFT code, with a search for lower electronic states (93 atoms): 70 s on 8 vCPUs (AMD EPYC 9755).", "HSE06 single points in our DFT code, with a search for lower electronic states (93 atoms): 29 s on one H100."]}